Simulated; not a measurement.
{"material": "amorphous SiO₂/largely crystalline HfO₂ with an oxide layer of 75% Pm and 25% Pb", "family": "dipole layers between amorphous silica and largely crystalline hafnia", "design": {"dopant": "Pm", "codopant": "Pb", "share": 25}, "added_cations_1e14_per_cm2": {"Pb": 1.81, "Pm": 5.44}, "method": "Learned potentials made this structure. NEP89 quenched the two films, and PET-MAD relaxed them, and then, with every mass set to 25 u, melted the middle of the stack at 5000 K, held it at 3200 K for 4.5 ps, cooled it to 1400 K in 9 ps and then to 100 K, and relaxed it. r²SCAN in our DFT code at 500 eV (PAW, Γ point, dipole correction) then relaxed it for up to 12 steps, towards 0.12 eV/Å. Atoms tagged 0 stayed where the potentials put them, and those tagged 2 moved as one body. The undoped stacks' and crystalline oxides' values were calculated beforehand in our DFT code, with the same PAW files. A threshold shift is the vacuum step of a blank, which is the same stack with a layer of HfO₂, less this stack's. The learned potential is poor for open 4f shells, so it melted La in place of Pm, and only the DFT relaxation tells the two apart. There Pm is trivalent, with its 4f electrons held in the core, so their levels are left out of the gap.", "check_against_measurements": "This method missed its check: for six elements, differences between mean shifts were 0.32 V off, where 0.25 was allowed and predicting no change gives 0.44. That supports a large change's direction, and not its size. The other quantities are unchecked. No measured shift was compared for Pb. No measured shift was compared for Pm.", "limits": "There is no silicon channel, gate metal or fixed charge, and the layer was put at the interface by hand. The potentials have no explicit long-range electrostatics. PET-MAD's energies favour large dipoles more than r²SCAN's do, so it probably exaggerates differences between layers. The slab's free faces can set its gap. The melt's height is fixed by an assumed volume for each oxide, which the added thickness mostly repeats.", "note": "This is one small glass. Its step scatters from glass to glass by 0.6 to 1.2 V, depending on the layer, so only the mean of many is a prediction. A state's shares are as our DFT code divides it among the atoms, and another division would give other shares.", "caution": "Some of these results are doubtful; see the notes after them.", "zero_of_the_shifts": "The blank only adds HfO₂ to HfO₂, which should shift nothing, yet its vacuum step lies 0.26 ± 0.05 V from that of the stack with no layer, for an unknown cause. So the zero of these shifts is unsure by about that much, and those from the blank were mostly more negative than the measured ones.", "threshold_shift_of_all_cells_V": {"mean": -0.621, "standard_error": 0.069, "cells": 128, "mean_from_the_stack_with_no_layer": -0.356}, "r2SCAN": {"vacuum_step_hafnia_less_silica_eV": -2.015, "slab_gap_eV": 3.805, "highest_filled_state_shares": {"O": 0.95, "Si": 0.02, "Hf": 0.0, "Pb": 0.01, "Pm": 0.02}, "lowest_empty_state_shares": {"O": 0.4, "Si": 0.0, "Hf": 0.58, "Pb": 0.01, "Pm": 0.01}, "threshold_shift_V": 0.389, "largest_force_left_eV_per_angstrom": 0.772, "dopants": {"Pb": {"effective_coordination_number": 3.19, "oxygen_bond_angstrom": 2.328, "share_of_its_oxygens_on_Si": 0.38, "share_of_its_oxygens_on_Hf": 0.5}, "Pm": {"effective_coordination_number": 5.26, "oxygen_bond_angstrom": 2.358, "share_of_its_oxygens_on_Si": 0.5, "share_of_its_oxygens_on_Hf": 0.45}}, "Si_O_Si_bridges": 41, "oxygens_on_one_Si": 14, "O_O_bonds": 0}, "structure_from_the_learned_potentials": {"cell_angstrom": [10.5, 10.5, 30.0], "elements": "O Si O O O O O O O O O O O Si Si Si O O Si Si O O O O Si Si O Si Si O Si O Si O O O O Si O Si Si O O O Si O O O O O Si O O O O O O O Si O Si O Si O O Si Si Si Si O O O O Hf O O O Hf O O O Hf O O Hf O O Hf Hf O O Hf O O O O Hf O O O O Hf Hf O Hf O Hf Hf O Hf O O O Hf O O Hf O O Hf O O O Hf Hf O Hf O O O O Hf Hf O O Hf O O O O O Hf O O Pb Pm Pm Pm O O O O O O Pm O O Pm Pm O O O Pb", "tags": "1001100011101111001100100000111001101100011111010110100111100001110011001211212221112211222111111221212222212112122211212211211122122112211122211111111111111111111", "positions_angstrom": [[4.684, 7.725, 12.67], [8.002, 7.991, 6.308], [7.133, 3.147, 7.679], [7.829, 6.625, 9.79], [5.124, 5.738, 10.299], [8.863, 3.274, 5.771], [6.727, 7.056, 5.921], [1.797, 2.548, 8.758], [6.873, 6.055, 12.936], [5.495, 5.165, 17.29], [10.384, 5.346, 12.129], [3.029, 1.208, 6.844], [9.894, 10.211, 12.356], [6.865, 0.786, 11.004], [9.82, 3.865, 11.972], [5.636, 6.553, 16.5], [7.755, 9.486, 5.646], [6.931, 1.698, 5.422], [3.956, 3.383, 12.33], [3.22, 7.792, 11.899], [6.109, 5.636, 8.054], [7.339, 0.576, 7.782], [10.385, 3.162, 10.605], [2.779, 5.827, 8.66], [5.842, 5.8, 6.467], [6.678, 1.872, 8.549], [9.803, 2.257, 8.227], [6.895, 0.259, 6.224], [4.744, 9.246, 9.804], [1.964, 4.791, 18.417], [5.926, 7.183, 13.632], [10.271, 7.116, 8.439], [10.006, 3.238, 6.908], [1.986, 8.129, 12.866], [7.48, 3.907, 14.48], [5.298, 10.439, 6.226], [5.542, 3.813, 12.557], [6.972, 4.412, 13.009], [10.113, 4.796, 7.354], [2.876, 5.554, 7.06], [8.895, 7.682, 9.097], [6.811, 2.136, 10.117], [8.156, 3.85, 12.0], [8.198, 0.143, 10.436], [9.685, 10.136, 10.763], [3.445, 9.293, 14.958], [8.03, 8.326, 7.893], [3.461, 3.893, 10.781], [1.516, 6.285, 6.475], [5.58, 10.319, 10.698], [3.156, 8.348, 16.196], [4.183, 9.732, 8.392], [6.869, 0.985, 12.578], [0.881, 2.665, 6.259], [4.234, 6.1, 6.336], [9.591, 8.631, 10.201], [3.85, 1.788, 12.553], [2.804, 6.362, 11.243], [3.527, 5.38, 10.134], [3.01, 3.944, 6.866], [10.464, 6.344, 7.015], [6.355, 4.455, 5.652], [4.367, 0.51, 7.429], [10.269, 2.917, 13.228], [0.292, 0.597, 10.012], [6.241, 6.499, 9.413], [2.219, 2.569, 7.178], [7.271, 3.165, 6.066], [0.355, 2.14, 9.459], [5.698, 8.022, 9.431], [9.401, 7.14, 6.009], [5.075, 1.674, 8.332], [7.333, 10.3, 20.187], [9.2, 10.129, 24.15], [4.106, 4.92, 20.051], [7.623, 9.572, 17.368], [5.699, 8.666, 22.757], [0.447, 8.492, 19.246], [2.2, 0.888, 22.57], [2.2, 3.414, 22.758], [7.45, 0.923, 24.526], [0.843, 6.18, 17.138], [0.096, 8.036, 17.276], [2.639, 9.259, 17.461], [7.449, 7.547, 23.046], [3.948, 6.173, 24.518], [8.377, 1.866, 16.345], [6.834, 0.876, 17.002], [2.2, 10.131, 24.151], [3.951, 8.981, 24.578], [9.198, 0.883, 22.567], [7.44, 8.607, 19.192], [7.43, 2.203, 20.985], [9.081, 7.554, 19.206], [0.471, 4.703, 20.626], [2.072, 7.167, 18.865], [9.163, 5.901, 20.391], [3.95, 0.923, 24.521], [2.2, 8.664, 22.759], [2.266, 6.983, 15.88], [5.7, 6.14, 22.565], [2.243, 5.828, 20.399], [3.95, 2.298, 23.051], [9.2, 3.409, 22.762], [5.7, 4.882, 24.147], [7.447, 3.733, 24.576], [3.948, 7.549, 23.048], [0.474, 3.444, 18.961], [7.449, 8.981, 24.573], [5.764, 6.055, 20.465], [7.233, 6.885, 16.637], [0.451, 3.73, 24.576], [7.387, 5.022, 19.999], [5.701, 10.132, 24.15], [9.201, 8.66, 22.758], [0.447, 6.171, 24.526], [9.07, 1.104, 20.431], [7.432, 7.378, 20.997], [9.203, 6.133, 22.566], [2.351, 0.95, 20.404], [2.194, 6.137, 22.568], [3.95, 3.732, 24.576], [0.46, 7.276, 20.901], [3.718, 8.543, 19.108], [0.449, 7.544, 23.052], [3.794, 7.347, 20.881], [5.743, 1.199, 20.383], [9.828, 5.248, 18.424], [0.45, 8.98, 24.578], [7.449, 6.174, 24.518], [1.996, 9.544, 20.054], [2.199, 4.881, 24.15], [7.448, 2.296, 23.052], [9.894, 10.199, 19.202], [4.394, 10.289, 19.772], [0.45, 2.295, 23.05], [5.7, 3.415, 22.756], [9.26, 2.327, 18.902], [3.963, 2.112, 20.906], [0.492, 1.887, 20.9], [5.702, 0.889, 22.569], [9.2, 4.88, 24.15], [0.448, 0.921, 24.522], [5.936, 1.854, 18.488], [4.045, 3.659, 18.058], [8.434, 4.351, 16.643], [4.895, 10.473, 13.53], [1.467, 5.724, 13.599], [0.192, 3.237, 16.893], [1.827, 1.846, 18.702], [5.677, 7.672, 19.171], [6.795, 8.474, 14.061], [5.928, 0.831, 15.352], [10.07, 10.318, 15.103], [8.785, 8.201, 15.528], [3.469, 8.905, 10.751], [4.524, 7.735, 17.002], [0.082, 0.94, 17.066], [8.6, 1.606, 13.932], [3.024, 4.218, 13.354], [5.226, 6.462, 14.921], [10.065, 5.928, 15.617], [1.307, 10.372, 13.444]]}, "structure_after_r2SCAN": {"cell_angstrom": [10.5, 10.5, 30.0], "elements": "O Si O O O O O O O O O O O Si Si Si O O Si Si O O O O Si Si O Si Si O Si O Si O O O O Si O Si Si O O O Si O O O O O Si O O O O O O O Si O Si O Si O O Si Si Si Si O O O O Hf O O O Hf O O O Hf O O Hf O O Hf Hf O O Hf O O O O Hf O O O O Hf Hf O Hf O Hf Hf O Hf O O O Hf O O Hf O O Hf O O O Hf Hf O Hf O O O O Hf Hf O O Hf O O O O O Hf O O Pb Pm Pm Pm O O O O O O Pm O O Pm Pm O O O Pb", "tags": "1001100011101111001100100000111001101100011111010110100111100001110011001211212221112211222111111221212222212112122211212211211122122112211122211111111111111111111", "positions_angstrom": [[4.645, 7.937, 12.674], [8.002, 7.991, 6.308], [7.133, 3.147, 7.679], [7.819, 6.632, 9.788], [5.141, 5.672, 10.288], [8.863, 3.274, 5.771], [6.727, 7.056, 5.921], [1.797, 2.548, 8.758], [6.747, 6.285, 12.78], [5.419, 5.695, 17.455], [10.326, 5.24, 12.263], [3.029, 1.208, 6.844], [9.988, 10.12, 12.396], [6.904, 0.764, 11.0], [9.71, 3.81, 11.987], [5.557, 6.995, 16.507], [7.755, 9.486, 5.646], [6.931, 1.698, 5.422], [3.835, 3.581, 12.419], [3.175, 7.884, 11.898], [6.109, 5.636, 8.054], [7.339, 0.576, 7.782], [10.336, 3.157, 10.622], [2.779, 5.827, 8.66], [5.842, 5.8, 6.467], [6.678, 1.872, 8.549], [9.803, 2.257, 8.227], [6.895, 0.259, 6.224], [4.717, 9.263, 9.819], [1.697, 5.427, 18.29], [5.894, 7.403, 13.598], [10.271, 7.116, 8.439], [10.006, 3.238, 6.908], [1.948, 8.075, 12.872], [7.376, 4.329, 14.48], [5.298, 10.439, 6.226], [5.453, 3.961, 12.634], [6.861, 4.674, 12.957], [10.113, 4.796, 7.354], [2.876, 5.554, 7.06], [8.895, 7.682, 9.097], [6.857, 2.114, 10.112], [8.029, 3.93, 12.039], [8.234, 0.093, 10.495], [9.731, 10.102, 10.826], [3.338, 9.671, 14.709], [8.03, 8.326, 7.893], [3.371, 3.963, 10.841], [1.516, 6.285, 6.475], [5.578, 10.338, 10.703], [3.022, 8.788, 15.966], [4.183, 9.732, 8.392], [6.816, 1.012, 12.561], [0.881, 2.665, 6.259], [4.234, 6.1, 6.336], [9.611, 8.619, 10.2], [3.684, 1.987, 12.652], [2.85, 6.458, 11.196], [3.524, 5.414, 10.133], [3.01, 3.944, 6.866], [10.464, 6.344, 7.015], [6.355, 4.455, 5.652], [4.367, 0.51, 7.429], [9.981, 2.75, 13.2], [0.291, 0.621, 10.058], [6.23, 6.493, 9.42], [2.219, 2.569, 7.178], [7.271, 3.165, 6.066], [0.345, 2.148, 9.467], [5.644, 8.002, 9.488], [9.401, 7.14, 6.009], [5.075, 1.674, 8.332], [7.308, 10.912, 20.045], [8.918, 10.775, 23.977], [3.796, 5.397, 20.022], [7.469, 10.172, 17.266], [5.417, 9.312, 22.584], [0.337, 9.216, 19.07], [1.918, 1.535, 22.397], [1.918, 4.06, 22.585], [7.168, 1.569, 24.353], [0.598, 6.819, 17.006], [-0.1, 8.68, 17.161], [2.543, 9.738, 17.211], [7.167, 8.193, 22.874], [3.666, 6.819, 24.345], [7.925, 2.487, 16.461], [6.419, 1.352, 16.969], [1.918, 10.777, 23.978], [3.669, 9.627, 24.405], [8.916, 1.529, 22.394], [7.015, 9.202, 19.045], [7.114, 2.802, 20.817], [8.876, 8.494, 19.178], [0.207, 5.452, 20.512], [1.865, 7.796, 18.711], [8.92, 6.707, 20.226], [3.668, 1.569, 24.348], [1.918, 9.31, 22.586], [2.12, 7.418, 15.755], [5.418, 6.786, 22.392], [2.035, 6.478, 20.252], [3.668, 2.944, 22.878], [8.918, 4.055, 22.589], [5.418, 5.528, 23.974], [7.165, 4.379, 24.404], [3.666, 8.196, 22.875], [0.162, 4.198, 18.871], [7.167, 9.627, 24.4], [5.534, 6.466, 20.296], [7.132, 7.414, 16.665], [0.169, 4.376, 24.404], [7.266, 5.596, 19.974], [5.419, 10.778, 23.977], [8.919, 9.306, 22.586], [0.165, 6.817, 24.354], [8.82, 1.785, 20.29], [7.107, 7.997, 20.822], [8.921, 6.779, 22.393], [1.85, 1.644, 20.2], [1.912, 6.784, 22.395], [3.668, 4.378, 24.403], [0.272, 8.039, 20.748], [3.646, 9.049, 18.826], [0.167, 8.19, 22.879], [3.585, 7.956, 20.706], [5.554, 1.687, 20.157], [9.558, 6.025, 18.318], [0.168, 9.626, 24.405], [7.167, 6.82, 24.345], [2.163, 10.243, 19.779], [1.917, 5.528, 23.977], [7.166, 2.942, 22.879], [10.12, 11.091, 19.161], [5.084, 10.534, 18.92], [0.168, 2.941, 22.878], [5.418, 4.061, 22.583], [8.957, 3.053, 18.793], [3.662, 2.387, 20.628], [0.184, 2.71, 20.778], [5.42, 1.535, 22.396], [8.918, 5.527, 23.977], [0.166, 1.567, 24.349], [5.656, 2.637, 18.362], [3.76, 4.212, 17.848], [8.194, 5.008, 16.57], [4.784, 10.7, 13.346], [1.335, 6.009, 13.59], [-0.182, 4.003, 16.766], [1.468, 2.591, 18.506], [5.443, 7.9, 18.918], [6.752, 8.7, 14.017], [5.892, 1.174, 15.126], [9.503, 11.016, 15.149], [8.607, 8.799, 15.484], [3.418, 9.015, 10.758], [4.415, 8.222, 16.767], [-0.428, 1.74, 17.008], [7.998, 2.089, 14.097], [2.926, 4.488, 13.404], [5.277, 6.665, 14.925], [9.822, 6.581, 15.495], [0.86, 11.183, 13.564]]}, "notes_on_the_results": {"known_limit": "Where our DFT code holds a lanthanide's 4f shell in the core, it uses pslibrary's PAW files with an added f projector. That projector was set by agreement with VASP, so a repeat in VASP isn't wholly independent. "}, "run_times": ["melt and quench of 2 cells with the learned potential PET-MAD, 64 runs (163 atoms): 2,333 to 4,987 s each on 4 vCPUs (AMD EPYC, Intel Xeon).", "r²SCAN relaxation in our DFT code, 128 runs (163 atoms): 156 to 1,598 s each on 16 vCPUs (AMD EPYC, Intel Xeon).", "HSE06 single point in our DFT code, 4 runs (163 atoms): 1,265 to 1,348 s each on 16 vCPUs (AMD EPYC, Intel Xeon)."]}